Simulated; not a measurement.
{"fragment": "CH4", "formula": "CH4", "face": "Rh(111)", "about": "Part of a network of reactions for the thermal atomic layer deposition of Rh on itself. The slab was cut from the crystal at rev-vdW-DF2's lattice (a = 3.811 Å), and is 6.6 Å thick, with its lowest 50% of atoms held. In rev-vdW-DF2's tests of this slab with Cl, CO and an adatom, a finer k-mesh than the energies' moved an energy of adsorption by up to 0.01 eV (0.6%), a wider cell (where the site was the same) by 0.04 eV (2.1%), and more held layers by 0.06 eV (3.0%), where the percentages are of those energies' mean size. The clean slab has no moment in rev-vdW-DF2, but r²SCAN+rVV10 has a magnetic state that is 3 meV an atom lower, which isn't used.", "method": "Plane-wave PAW DFT. rev-vdW-DF2 made the structures and vibrations, from starts that learned potentials proposed, and r²SCAN+rVV10, optB88-vdW and RPBE are single points on those structures. optB88-vdW is close kin to rev-vdW-DF2, so their agreement shows little, and RPBE has no dispersion, so it binds large fragments too weakly. A star marks what is adsorbed. Each fragment is alone in its cell on a clean face, where a film that grows is crowded and rough. Energies are electronic, with no zero-point energy unless they say so. The slab is Rh64, with its lowest 32 atoms held, in a cell of 1.01 nm² by 25 Å, with a dipole correction. Its k-mesh is 2×2 shifted for structures and 3×3 shifted for energies, which are extrapolated from a Gaussian smearing of 0.2 eV. Each energy had a search for lower electronic states. rev-vdW-DF2's also tested for a magnet, and the other methods have spin only where it found one. Free molecules and solids were relaxed in rev-vdW-DF2 too, in cells and meshes of their own, and each method has one cutoff for them and the slab. Atoms count as bonded within 1.22 times the sum of their covalent radii plus 0.1 Å, and hollows of different stacking aren't told apart. Wavenumbers are with the slab held still, so by the reduced mass the stretch of a bond to one of its atoms is too low, by up to about half where that atom is much the lighter.", "search": "The learned potential PET-MAD relaxed 32 starts, which were made by docking it at random sites. It then tried 16 changes to the lowest. Another learned potential relaxed 96 more starts. DFT relaxed 5 of the proposed structures.", "known_errors": ["Against 9 binding energies of H, O and small molecules on Ru, Rh and Ir, derived from measurements, the mean absolute error was 0.33 eV (29% of the mean size) in rev-vdW-DF2, 0.49 (43%) in r²SCAN+rVV10, 0.33 (29%) in optB88-vdW and 0.29 (25%) in RPBE. In rev-vdW-DF2, all of them were too strong. RPBE's error is mostly that of NH₃ and two alkanes, which it binds too weakly or not at all. In rev-vdW-DF2, 7 differences between them of over 0.2 eV (0.61 on average) were 25% off, and 100% had the right sign. So rev-vdW-DF2 missed our pass mark (0.2 eV and 25%, with differences under 50% off and 85% right in sign). Trends between faces are barely tested. No measured case had a halogen, a precursor or a large ligand, or was on Mo or a compound.", "A random 75 early fragments were searched again, about three times as hard and from another seed. In rev-vdW-DF2 that found a state over 0.1 eV lower (3% of a mean formation energy) in 6 of them, by at most 0.8 eV. The larger ones among them had had about 50 to 65 starts on PET-MAD, where later ones have 112."], "adsorption_energy_eV": {"reaction": "CH4(g) → CH4*", "rev-vdW-DF2": -0.14, "r²SCAN+rVV10": -0.21, "optB88-vdW": -0.19, "RPBE": 0.11, "range": "0.32 eV, 197% of their mean size (0.07 eV without RPBE)", "signs": "differ, but only by RPBE's"}, "desorption": {"about": "Whole, by detailed balance with an ideal gas, assuming that every collision sticks with no barrier, on 15 sites a nm². It may react sooner. The adsorbate's atoms vibrate harmonically on a rigid slab, with imaginary modes and those under 50 cm⁻¹ raised to that, which understates the entropy of what is loosely bound.", "°C": [200, 300, 400], "rev-vdW-DF2_zero_point_change_on_adsorbing_eV": 0.01, "free_energy_of_adsorption_at_10_Pa_eV": {"rev-vdW-DF2": [0.65, 0.8, 0.95], "r²SCAN+rVV10": [0.59, 0.74, 0.89], "optB88-vdW": [0.61, 0.76, 0.91]}, "log10_rate_constant_per_s": {"rev-vdW-DF2": [11.2, 11.3, 11.3], "r²SCAN+rVV10": [10.6, 10.8, 10.9], "optB88-vdW": [10.8, 10.9, 11.0], "range": [0.6, 0.5, 0.4]}, "unbound_at_this_structure_or_too_weakly_bound_for_a_rate_in": ["RPBE"]}, "in_rev-vdW-DF2": {"bonded": "no bond to the slab", "bonds_to_the_slab_Å": "none, and the nearest contact is 2.55 Å", "own_bonds_Å": {"C1–H2": 1.1, "C1–H3": 1.1, "C1–H4": 1.1, "C1–H5": 1.1}, "bader_charge_e": -0.01, "bader_charges_e": {"C1": -0.01, "H2": 0.01, "H3": 0.0, "H4": 0.0, "H5": -0.02}, "work_function_eV": {"clean": 5.43, "with_it": 5.27}, "largest_move_of_a_slab_atom_Å": 0.01, "wavenumbers_cm-1": "22i 20 60 66 82 112 1264 1277 1280 1480 1491 2884 2988 3053 3055", "structure_Å": "C1 0.00 0.00 3.38; H2 0.47 -0.30 4.33; H3 -0.10 1.09 3.34; H4 -0.99 -0.46 3.28; H5 0.64 -0.34 2.55"}, "run_times": ["a search for a fragment's poses with the learned potential PET-MAD (69 atoms): 52 s on 16 vCPUs (AMD EPYC).", "relaxations with a learned potential, and not DFT (69 atoms): 5 s on one shared H100.", "rev-vdW-DF2 relaxation of a slab, 6 runs (64 to 69 atoms): 27 to 242 s each on 16 vCPUs (AMD EPYC).", "rev-vdW-DF2 single point on a slab, with a search for lower electronic states, 3 runs (64 to 69 atoms): 18 to 247 s each on 16 vCPUs (AMD EPYC).", "r²SCAN+rVV10 single point on a slab, with a search for lower electronic states, 2 runs (64 to 69 atoms): 101 to 119 s each on 16 vCPUs (AMD EPYC).", "optB88-vdW single point on a slab, with a search for lower electronic states, 2 runs (64 to 69 atoms): 40 to 48 s each on 16 vCPUs (AMD EPYC).", "RPBE single point on a slab, with a search for lower electronic states, 2 runs (64 to 69 atoms): 29 to 38 s each on 16 vCPUs (AMD EPYC).", "rev-vdW-DF2 force constants of an adsorbate by finite differences in the DFT code (69 atoms): 396 s on 16 vCPUs (AMD EPYC)."]}